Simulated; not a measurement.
{"formula": "Ge2Sb2Te5", "space_group": "P-3m1", "property": "quasiparticle band gap", "method": {"name": "G₀W₀ from HSE06, without phonons or spin–orbit coupling", "program": "dft", "known_error": "In our tests on six crystals whose gaps in r²SCAN are too narrow to start from, G₀W₀ from HSE06 without spin–orbit coupling was 0.1 to 0.5 eV wider than the measured gap."}, "notes": ["Spin–orbit coupling on Sb and Te can narrow the gap by tenths of an eV or more where their p or d states form a band edge, above all a degenerate one.", "The DFT code gives the quasiparticle levels, and our own scripts extrapolate them in plane waves and k-points and interpolate them onto a denser mesh of k-points.", "The remaining notes are on the crystal's structure and ground state.", "A crystal with this formula and space group has been made, but this one began from another, predicted structure, and needn't have the same arrangement of atoms."], "values": {"band_gap_eV": 0.63, "gap_type": "direct", "valence_top_at": "Γ", "conduction_bottom_at": "Γ", "least_direct_gap_eV": 0.63, "numerical_error_eV": 0.06, "quasiparticle_weight_at_valence_top": 0.77, "quasiparticle_weight_at_conduction_bottom": 0.77, "gap_between_the_same_states_in_HSE06_eV": 0.57, "gap_between_the_same_states_with_bare_exchange_eV": 3.4, "band_gap_with_spin_orbit_eV": null}, "measured": ["Measured: optical gap 0.5 eV (hexagonal)."], "structure": {"cell": {"a": 4.246, "c": 17.214}, "sites": [["Ge", "2d", "1/3", "2/3", 0.0993], ["Sb", "2c", 0, 0, 0.3134], ["Te", "1a", 0, 0, 0], ["Te", "2d", "1/3", "2/3", 0.4126], ["Te", "2d", "1/3", "2/3", 0.8038]], "relaxed_in": "r²SCAN+rVV10", "starting_structure": "a calculated one from the Materials Project"}, "ground_state": {"method": "r²SCAN+rVV10", "program": "dft", "energy_above_hull_meV_per_atom": 17, "band_gap_eV": 0.3, "band_gap_with_spin_orbit_eV": 0.0, "magnetic_order": "none"}, "notes_on_the_results": {"notes": ["On 36 k-points, with the screening and the empty bands cut off at 100 eV, G₀W₀'s gap is an unconverged 0.50 eV. Extrapolating the mesh, from 16 and 36 points, changes that by +0.01 eV. Extrapolating the basis, by runs with harder PAW files and cutoffs of up to 260 eV on a coarser mesh, and by a remainder that is fitted to higher cutoffs in small cells, changes it by +0.12 eV. The numerical error is about ±0.06 eV, mostly from the basis.", "The gap with spin–orbit coupling isn't given as a value. The coupling leaves r²SCAN with little or no gap. Adding its shifts all the same would leave 0.36 eV, which may be far out."]}, "run_times": {"this_property": ["G₀W₀@HSE06 quasiparticle energies with their ground state, 2 runs (9 atoms, 679 bands, 100 eV screening cutoff): 18 s (4 k-points) and 75 s (16 k-points) on 4 vCPUs (AMD EPYC).", "G₀W₀@HSE06 quasiparticle energies with their ground state, 4 runs (9 atoms): from 20 s (4 k-points, 732 bands, 105 eV screening cutoff) to 94 s (4 k-points, 2,634 bands, 260 eV screening cutoff) on 16 vCPUs (AMD EPYC), summing to 3.1 min.", "r²SCAN+rVV10 single point with band energies, 2 runs (9 atoms, 144 k-points): 9 s (bands at 1 k-point) and 10 s (bands at 7 k-points) on 4 vCPUs (AMD EPYC).", "r²SCAN single point, 2 runs (9 atoms): 8 s (36 k-points) and 10 s (225 k-points) on 4 vCPUs (AMD EPYC).", "r²SCAN single point with band energies (9 atoms, 144 k-points, bands at 95 k-points): 9 s on 16 vCPUs (AMD EPYC).", "r²SCAN single point with band energies, 5 runs (9 atoms, 144 k-points): from 8 s (bands at 1 k-point) to 13 s (bands at 60 k-points) on 4 vCPUs (AMD EPYC), summing to 48 s.", "r²SCAN+SOC single point with band energies (9 atoms, 98 k-points, with a search for the band edges over many further k-points): 11 s on 16 vCPUs (AMD EPYC).", "Together these used 68 vCPU-minutes."]}}